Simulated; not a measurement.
{"formula": "MgZn4Ga5", "space_group": "C2/m", "property": "plasma frequency and Fermi velocity", "method": {"name": "r²SCAN", "program": "The DFT code and BoltzTraP2 26.3.1", "known_error": "In our tests on 28 metals, its plasma frequencies missed the measured ones by 13% in the median and were mostly too high, most of all in the magnets Fe and FeSn, at 1.7 and 2.6 times the measured."}, "notes": ["BoltzTraP2 interpolated the bands from 6985 irreducible k-points. The sums over the Fermi surface are at 300 K, without spin–orbit coupling. The plasma frequency is Drude's, unscreened. All electrons are taken to have one mean free path λ, which isn't calculated. Correlations that make electrons heavier are left out."], "caution": "The crystal's structure or ground state is in some doubt; see the notes after the results.", "values": {"plasma_frequency_eV": 5.36, "rms_fermi_velocity_1e5_m_per_s": 9.09, "resistivity_times_mean_free_path_1e-16_ohm_m2": 16.6, "lowest_plasma_frequency_eV": 4.6, "highest_plasma_frequency_eV": 5.79, "resistivity_times_mean_free_path_along_best_axis_1e-16_ohm_m2": 14.6, "resistivity_times_mean_free_path_along_worst_axis_1e-16_ohm_m2": 21.0}, "structure": {"cell": {"a": 15.985, "b": 4.13, "c": 7.335, "beta": 132.58}, "sites": [["Mg", "2a", 0, 0, 0], ["Zn", "4i", 0.1806, 0, 0.951], ["Zn", "4i", 0.481, 0, 0.2694], ["Ga", "2c", 0, 0, 0.5], ["Ga", "4i", 0.3116, 0, 0.479], ["Ga", "4i", 0.3007, 0, 0.8156]], "relaxed_in": "r²SCAN", "starting_structure": "a calculated one from the Alexandria database"}, "ground_state": {"method": "r²SCAN", "program": "dft", "energy_above_hull_meV_per_atom": 102, "magnetic_order": "none"}, "notes_on_the_results": {"notes": ["The plasma frequency is 5.79 eV along b, 5.61 at 10° from c and 4.60 at 10° from the normal to the bc plane, with a root mean square of 5.36. On their own k-mesh, these sums have 0.24 states per eV and atom at the Fermi level.", "The resistivity times λ is 14.6 × 10⁻¹⁶ Ω m² along b, 15.4 at 9° from c and 21.0 at 9° from the normal to the bc plane, with a harmonic mean of 16.6.", "The remaining notes are on the crystal's structure and ground state.", "The crystal's relaxation moved far from the starting structure."]}, "run_times": {"this_property": ["r²SCAN single point with band energies, 11 runs (10 atoms, 240 k-points): from 9 s (bands at 137 k-points) to 54 s (bands at 2,480 k-points) on 16 vCPUs, summing to 4.6 min.", "BoltzTraP2, band interpolation and Boltzmann transport, 4 runs (10 atoms, 6 bands): from 12 s (137 irreducible k-points) to 34 s (2,480 irreducible k-points) on 4 vCPUs (Intel Xeon), summing to 77 s.", "BoltzTraP2, band interpolation and Boltzmann transport (10 atoms, 6 bands, 6,985 irreducible k-points): 2.1 min on 32 vCPUs (Intel Xeon).", "Together these used 2.4 vCPU-hours."]}}